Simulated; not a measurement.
{"series": "On surfaces of AlF₃, AlH(CH₃)₂ hands one H to a metal atom, and leaves with one of the surface's halogen atoms", "what_changes": "the face or the site", "about": "These values are gathered from the members' own records, and the series may have further members that aren't given here. A pair of members is compared in the methods that have both. The methods disagree on it if two put it in opposite orders, each by more than any stated margin, and it's otherwise too close to tell if one is within that margin. Signs are counted likewise. A percentage is null where the mean size is within the margin. Agreement between methods doesn't show that they're right.", "quantities": [{"quantity": "the barrier from the lowest earlier minimum on the surface to the saddle, in eV", "methods_and_checks": ["A model of a step in thermal atomic layer etching. Materials and reagents are varied systematically, so this pair needn't be a known or workable etch. A star marks what is bound to the surface. Each gas is the one written molecule, though some would condense or form dimers, as those of Al and Ga do strongly. Plane-wave PAW DFT on slabs in the DFT code, with no zero-point terms. A learned potential proposed the structures, r²SCAN+rVV10 converged them, and any other method is a single point on those. This sort missed our check against the temperatures at which chlorosilanes begin to exchange Cl for F on fluoride powders, which tests only an order. Over 14 cases, the path's highest point over the free reagent in r²SCAN+rVV10 put 16 of 22 like pairs (73%) in the measured order, where the mark was 75% and chance gives 50%. No other reagent or sort of surface was tested. Si(CH₃)₄, which doesn't react, lay above SiCl₄ on 5 of the 5 fluorides that have both values, where the mark was 5 of 6. No single step's measured barrier was found. RPBE has no dispersion term, so can put a state that dispersion binds, as it does a large adsorbed molecule, far too high. The methods' agreement is therefore also counted without it. A search with twice the effort and another seed led DFT to a highest saddle or a product over 0.1 eV lower in 8 of 28 repeated cases (by up to 1.19 eV), and to another sort of outcome in 3. On bare oxides alone, it found a lower one in 4 of 7. "], "members": [{"member": "amorphous AlF₃", "note": "F* + AlH(CH₃)₂ → H* + AlF(CH₃)₂. Al goes to a terminal F of the same Al atom. The Al–F bond is already made at the path's start, and its forming may have a barrier. In r²SCAN+rVV10 this path's own products lie 0.9 eV above the saddle. No path was converged up to one of its minima, so a higher saddle may lie there. Its own record lists a doubt. It counts from the gas bound at another site.", "r²SCAN+rVV10": 0.97, "HSE06-D3(BJ)": 0.98, "rev-vdW-DF2": 0.84, "RPBE": 0.74, "ωB97M-V": 0.87}, {"member": "α-AlF₃(01-12) at its fivefold site", "note": "F* + AlH(CH₃)₂ → H* + AlF(CH₃)₂. Al goes to a bridging F of the same Al atom. In r²SCAN+rVV10 this path's own products lie 0.8 eV above the saddle. In r²SCAN+rVV10 another proposed path, which wasn't followed, has a saddle 1.7 eV lower. Its path's highest saddle is another motion's."}, {"member": "α-AlF₃(01-12) at its sixfold site", "note": "F* + AlH(CH₃)₂ → H* + AlF(CH₃)₂. Al goes to a terminal F of the same Al atom. The Al–F bond is already made at the path's start, and its forming may have a barrier. In r²SCAN+rVV10 this path's own products lie 0.8 eV above the saddle. In r²SCAN+rVV10 another proposed path, which wasn't followed, has a saddle 1.0 eV lower. Its own record lists a doubt.", "r²SCAN+rVV10": 1.07, "HSE06-D3(BJ)": 1.06, "rev-vdW-DF2": 1.02, "RPBE": 0.97, "ωB97M-V": 1.07}, {"member": "α-AlF₃(01-12) with one added AlF₃ unit", "note": "F* + AlH(CH₃)₂ → H* + AlF(CH₃)₂. Al goes to a terminal F of the same Al atom. The path rises with no saddle."}], "agreement": {"margin": 0.03, "all methods but RPBE": {"on_each_member's_sign": {"agree": 2, "disagree": 0}, "on_each_pair's_order": {"agree": 1, "disagree": 0}}, "all methods": {"on_each_member's_sign": {"agree": 2, "disagree": 0}, "on_each_pair's_order": {"agree": 1, "disagree": 0}}, "HSE06-D3(BJ) against r²SCAN+rVV10": {"on_each_member's_sign": {"agree": 2, "disagree": 0}, "on_each_pair's_order": {"agree": 1, "disagree": 0}, "mean_difference": 0.0, "mean_absolute_difference_as_percent_of_the_mean_size": 1.0, "mean_absolute_difference_in_changes_between_members_as_percent_of_their_mean_size": 20.0}, "rev-vdW-DF2 against r²SCAN+rVV10": {"on_each_member's_sign": {"agree": 2, "disagree": 0}, "on_each_pair's_order": {"agree": 1, "disagree": 0}, "mean_difference": -0.09, "mean_absolute_difference_as_percent_of_the_mean_size": 8.8, "mean_absolute_difference_in_changes_between_members_as_percent_of_their_mean_size": 80.0}, "ωB97M-V against r²SCAN+rVV10": {"on_each_member's_sign": {"agree": 2, "disagree": 0}, "on_each_pair's_order": {"agree": 1, "disagree": 0}, "mean_difference": -0.05, "mean_absolute_difference_as_percent_of_the_mean_size": 4.9, "mean_absolute_difference_in_changes_between_members_as_percent_of_their_mean_size": 100.0}, "RPBE against r²SCAN+rVV10": {"on_each_member's_sign": {"agree": 2, "disagree": 0}, "on_each_pair's_order": {"agree": 1, "disagree": 0}, "mean_difference": -0.165, "mean_absolute_difference_as_percent_of_the_mean_size": 16.2, "mean_absolute_difference_in_changes_between_members_as_percent_of_their_mean_size": 130.0}}}, {"quantity": "the largest rise on the whole way from the reactants to the products, any desorption included, in eV", "methods_and_checks": ["A model of a step in thermal atomic layer etching. Materials and reagents are varied systematically, so this pair needn't be a known or workable etch. A star marks what is bound to the surface. Each gas is the one written molecule, though some would condense or form dimers, as those of Al and Ga do strongly. Plane-wave PAW DFT on slabs in the DFT code, with no zero-point terms. A learned potential proposed the structures, r²SCAN+rVV10 converged them, and any other method is a single point on those. This sort missed our check against the temperatures at which chlorosilanes begin to exchange Cl for F on fluoride powders, which tests only an order. Over 14 cases, the path's highest point over the free reagent in r²SCAN+rVV10 put 16 of 22 like pairs (73%) in the measured order, where the mark was 75% and chance gives 50%. No other reagent or sort of surface was tested. Si(CH₃)₄, which doesn't react, lay above SiCl₄ on 5 of the 5 fluorides that have both values, where the mark was 5 of 6. No single step's measured barrier was found. RPBE has no dispersion term, so can put a state that dispersion binds, as it does a large adsorbed molecule, far too high. The methods' agreement is therefore also counted without it. A search with twice the effort and another seed led DFT to a highest saddle or a product over 0.1 eV lower in 8 of 28 repeated cases (by up to 1.19 eV), and to another sort of outcome in 3. On bare oxides alone, it found a lower one in 4 of 7. "], "members": [{"member": "amorphous AlF₃", "note": "F* + AlH(CH₃)₂ → H* + AlF(CH₃)₂. Al goes to a terminal F of the same Al atom. The Al–F bond is already made at the path's start, and its forming may have a barrier. In r²SCAN+rVV10 this path's own products lie 0.9 eV above the saddle. No path was converged up to one of its minima, so a higher saddle may lie there. In r²SCAN+rVV10 it is the leaving molecule's desorption (with any later settling of the surface), after the exchange, from the most strongly bound state that a separate search found, into which no path was calculated. Along the path alone it's 1.86 eV. Its own record lists a doubt.", "r²SCAN+rVV10": 2.07, "HSE06-D3(BJ)": 2.06, "rev-vdW-DF2": 1.85, "RPBE": 1.28, "ωB97M-V": 2.01}, {"member": "α-AlF₃(01-12) at its fivefold site", "note": "F* + AlH(CH₃)₂ → H* + AlF(CH₃)₂. Al goes to a bridging F of the same Al atom. In r²SCAN+rVV10 this path's own products lie 0.8 eV above the saddle. In r²SCAN+rVV10 another proposed path, which wasn't followed, has a saddle 1.7 eV lower. Its own record lists a doubt.", "r²SCAN+rVV10": 2.97, "HSE06-D3(BJ)": 2.78, "rev-vdW-DF2": 2.52, "RPBE": 2.14, "ωB97M-V": 2.85}, {"member": "α-AlF₃(01-12) at its sixfold site", "note": "F* + AlH(CH₃)₂ → H* + AlF(CH₃)₂. Al goes to a terminal F of the same Al atom. The Al–F bond is already made at the path's start, and its forming may have a barrier. In r²SCAN+rVV10 this path's own products lie 0.8 eV above the saddle. In r²SCAN+rVV10 another proposed path, which wasn't followed, has a saddle 1.0 eV lower. Its own record lists a doubt.", "r²SCAN+rVV10": 2.89, "HSE06-D3(BJ)": 2.74, "rev-vdW-DF2": 2.5, "RPBE": 1.64, "ωB97M-V": 2.81}, {"member": "α-AlF₃(01-12) with one added AlF₃ unit", "note": "F* + AlH(CH₃)₂ → H* + AlF(CH₃)₂. Al goes to a terminal F of the same Al atom. In r²SCAN+rVV10 it is the leaving molecule's desorption (with any later settling of the surface), after the exchange, from the most strongly bound state that a separate search found, into which no path was calculated. Along the path alone it's 2.30 eV. No saddle was found on its path. Its own record lists a doubt.", "r²SCAN+rVV10": 2.9, "HSE06-D3(BJ)": 2.74, "rev-vdW-DF2": 2.51, "RPBE": 1.62, "ωB97M-V": 2.81}], "agreement": {"margin": 0.03, "all methods but RPBE": {"on_each_member's_sign": {"agree": 4, "disagree": 0}, "on_each_pair's_order": {"agree": 3, "disagree": 0, "too_close_to_tell": 3}}, "all methods": {"on_each_member's_sign": {"agree": 4, "disagree": 0}, "on_each_pair's_order": {"agree": 3, "disagree": 0, "too_close_to_tell": 3}}, "HSE06-D3(BJ) against r²SCAN+rVV10": {"on_each_member's_sign": {"agree": 4, "disagree": 0}, "on_each_pair's_order": {"agree": 5, "disagree": 0, "too_close_to_tell": 1}, "mean_difference": -0.127, "mean_absolute_difference_as_percent_of_the_mean_size": 4.7, "mean_absolute_difference_in_changes_between_members_as_percent_of_their_mean_size": 20.3}, "rev-vdW-DF2 against r²SCAN+rVV10": {"on_each_member's_sign": {"agree": 4, "disagree": 0}, "on_each_pair's_order": {"agree": 3, "disagree": 0, "too_close_to_tell": 3}, "mean_difference": -0.363, "mean_absolute_difference_as_percent_of_the_mean_size": 13.4, "mean_absolute_difference_in_changes_between_members_as_percent_of_their_mean_size": 25.5}, "ωB97M-V against r²SCAN+rVV10": {"on_each_member's_sign": {"agree": 4, "disagree": 0}, "on_each_pair's_order": {"agree": 5, "disagree": 0, "too_close_to_tell": 1}, "mean_difference": -0.0875, "mean_absolute_difference_as_percent_of_the_mean_size": 3.2, "mean_absolute_difference_in_changes_between_members_as_percent_of_their_mean_size": 7.0}, "RPBE against r²SCAN+rVV10": {"on_each_member's_sign": {"agree": 4, "disagree": 0}, "on_each_pair's_order": {"agree": 5, "disagree": 0, "too_close_to_tell": 1}, "mean_difference": -1.04, "mean_absolute_difference_as_percent_of_the_mean_size": 38.3, "mean_absolute_difference_in_changes_between_members_as_percent_of_their_mean_size": 69.7}}}, {"quantity": "the saddle's energy from the gas, in eV", "methods_and_checks": ["A model of a step in thermal atomic layer etching. Materials and reagents are varied systematically, so this pair needn't be a known or workable etch. A star marks what is bound to the surface. Each gas is the one written molecule, though some would condense or form dimers, as those of Al and Ga do strongly. Plane-wave PAW DFT on slabs in the DFT code, with no zero-point terms. A learned potential proposed the structures, r²SCAN+rVV10 converged them, and any other method is a single point on those. This sort missed our check against the temperatures at which chlorosilanes begin to exchange Cl for F on fluoride powders, which tests only an order. Over 14 cases, the path's highest point over the free reagent in r²SCAN+rVV10 put 16 of 22 like pairs (73%) in the measured order, where the mark was 75% and chance gives 50%. No other reagent or sort of surface was tested. Si(CH₃)₄, which doesn't react, lay above SiCl₄ on 5 of the 5 fluorides that have both values, where the mark was 5 of 6. No single step's measured barrier was found. RPBE has no dispersion term, so can put a state that dispersion binds, as it does a large adsorbed molecule, far too high. The methods' agreement is therefore also counted without it. A search with twice the effort and another seed led DFT to a highest saddle or a product over 0.1 eV lower in 8 of 28 repeated cases (by up to 1.19 eV), and to another sort of outcome in 3. On bare oxides alone, it found a lower one in 4 of 7. "], "members": [{"member": "amorphous AlF₃", "note": "F* + AlH(CH₃)₂ → H* + AlF(CH₃)₂. Al goes to a terminal F of the same Al atom. The Al–F bond is already made at the path's start, and its forming may have a barrier. In r²SCAN+rVV10 this path's own products lie 0.9 eV above the saddle. No path was converged up to one of its minima, so a higher saddle may lie there. Its own record lists a doubt.", "r²SCAN+rVV10": -1.03, "HSE06-D3(BJ)": -0.93, "rev-vdW-DF2": -0.9, "RPBE": -0.29, "ωB97M-V": -1.03}, {"member": "α-AlF₃(01-12) at its fivefold site", "note": "F* + AlH(CH₃)₂ → H* + AlF(CH₃)₂. Al goes to a bridging F of the same Al atom. In r²SCAN+rVV10 this path's own products lie 0.8 eV above the saddle. In r²SCAN+rVV10 another proposed path, which wasn't followed, has a saddle 1.7 eV lower. Its path's highest saddle is another motion's."}, {"member": "α-AlF₃(01-12) at its sixfold site", "note": "F* + AlH(CH₃)₂ → H* + AlF(CH₃)₂. Al goes to a terminal F of the same Al atom. The Al–F bond is already made at the path's start, and its forming may have a barrier. In r²SCAN+rVV10 this path's own products lie 0.8 eV above the saddle. In r²SCAN+rVV10 another proposed path, which wasn't followed, has a saddle 1.0 eV lower. Its own record lists a doubt.", "r²SCAN+rVV10": -0.76, "HSE06-D3(BJ)": -0.67, "rev-vdW-DF2": -0.51, "RPBE": 0.29, "ωB97M-V": -0.68}, {"member": "α-AlF₃(01-12) with one added AlF₃ unit", "note": "F* + AlH(CH₃)₂ → H* + AlF(CH₃)₂. Al goes to a terminal F of the same Al atom. The path rises with no saddle."}], "agreement": {"margin": 0.03, "all methods but RPBE": {"on_each_member's_sign": {"agree": 2, "disagree": 0}, "on_each_pair's_order": {"agree": 1, "disagree": 0}}, "all methods": {"on_each_member's_sign": {"agree": 1, "disagree": 1}, "on_each_pair's_order": {"agree": 1, "disagree": 0}}, "HSE06-D3(BJ) against r²SCAN+rVV10": {"on_each_member's_sign": {"agree": 2, "disagree": 0}, "on_each_pair's_order": {"agree": 1, "disagree": 0}, "mean_difference": 0.095, "mean_absolute_difference_as_percent_of_the_mean_size": 10.6, "mean_absolute_difference_in_changes_between_members_as_percent_of_their_mean_size": 3.7}, "rev-vdW-DF2 against r²SCAN+rVV10": {"on_each_member's_sign": {"agree": 2, "disagree": 0}, "on_each_pair's_order": {"agree": 1, "disagree": 0}, "mean_difference": 0.19, "mean_absolute_difference_as_percent_of_the_mean_size": 21.2, "mean_absolute_difference_in_changes_between_members_as_percent_of_their_mean_size": 44.4}, "ωB97M-V against r²SCAN+rVV10": {"on_each_member's_sign": {"agree": 2, "disagree": 0}, "on_each_pair's_order": {"agree": 1, "disagree": 0}, "mean_difference": 0.04, "mean_absolute_difference_as_percent_of_the_mean_size": 4.5, "mean_absolute_difference_in_changes_between_members_as_percent_of_their_mean_size": 29.6}, "RPBE against r²SCAN+rVV10": {"on_each_member's_sign": {"agree": 1, "disagree": 1}, "on_each_pair's_order": {"agree": 1, "disagree": 0}, "mean_difference": 0.895, "mean_absolute_difference_as_percent_of_the_mean_size": 100.0, "mean_absolute_difference_in_changes_between_members_as_percent_of_their_mean_size": 114.8}}}, {"quantity": "the adsorption energy, in eV", "methods_and_checks": ["A model of a step in thermal atomic layer etching. Materials and reagents are varied systematically, so this pair needn't be a known or workable etch. A star marks what is bound to the surface. Each gas is the one written molecule, though some would condense or form dimers, as those of Al and Ga do strongly. Plane-wave PAW DFT on slabs in the DFT code, with no zero-point terms. A learned potential proposed the structures, r²SCAN+rVV10 converged them, and any other method is a single point on those. This sort missed our check against the temperatures at which chlorosilanes begin to exchange Cl for F on fluoride powders, which tests only an order. Over 14 cases, the path's highest point over the free reagent in r²SCAN+rVV10 put 16 of 22 like pairs (73%) in the measured order, where the mark was 75% and chance gives 50%. No other reagent or sort of surface was tested. Si(CH₃)₄, which doesn't react, lay above SiCl₄ on 5 of the 5 fluorides that have both values, where the mark was 5 of 6. No single step's measured barrier was found. RPBE has no dispersion term, so can put a state that dispersion binds, as it does a large adsorbed molecule, far too high. The methods' agreement is therefore also counted without it. A search with twice the effort and another seed led DFT to a highest saddle or a product over 0.1 eV lower in 8 of 28 repeated cases (by up to 1.19 eV), and to another sort of outcome in 3. On bare oxides alone, it found a lower one in 4 of 7. "], "members": [{"member": "amorphous AlF₃", "note": "F* + AlH(CH₃)₂ → H* + AlF(CH₃)₂. The gas is bound as an adduct, by its Al to the surface's F. Its own record lists a doubt.", "r²SCAN+rVV10": -2.0, "HSE06-D3(BJ)": -1.92, "rev-vdW-DF2": -1.74, "RPBE": -1.03, "ωB97M-V": -1.9}, {"member": "α-AlF₃(01-12) at its fivefold site", "note": "F* + AlH(CH₃)₂ → H* + AlF(CH₃)₂. The gas is bound as an adduct, by its Al to the surface's F. Its own record lists a doubt.", "r²SCAN+rVV10": -2.55, "HSE06-D3(BJ)": -2.47, "rev-vdW-DF2": -2.27, "RPBE": -1.5, "ωB97M-V": -2.44}, {"member": "α-AlF₃(01-12) at its sixfold site", "note": "F* + AlH(CH₃)₂ → H* + AlF(CH₃)₂. The gas is bound as an adduct, by its Al to the surface's F. Its own record lists a doubt.", "r²SCAN+rVV10": -2.55, "HSE06-D3(BJ)": -2.47, "rev-vdW-DF2": -2.28, "RPBE": -1.51, "ωB97M-V": -2.45}, {"member": "α-AlF₃(01-12) with one added AlF₃ unit", "note": "F* + AlH(CH₃)₂ → H* + AlF(CH₃)₂. The gas is bound as an adduct, by its Al to the surface's F. Its own record lists a doubt.", "r²SCAN+rVV10": -2.5, "HSE06-D3(BJ)": -2.42, "rev-vdW-DF2": -2.23, "RPBE": -1.46, "ωB97M-V": -2.39}], "agreement": {"margin": 0.03, "all methods but RPBE": {"on_each_member's_sign": {"agree": 4, "disagree": 0}, "on_each_pair's_order": {"agree": 5, "disagree": 0, "too_close_to_tell": 1}}, "all methods": {"on_each_member's_sign": {"agree": 4, "disagree": 0}, "on_each_pair's_order": {"agree": 5, "disagree": 0, "too_close_to_tell": 1}}, "HSE06-D3(BJ) against r²SCAN+rVV10": {"on_each_member's_sign": {"agree": 4, "disagree": 0}, "on_each_pair's_order": {"agree": 5, "disagree": 0, "too_close_to_tell": 1}, "mean_difference": 0.08, "mean_absolute_difference_as_percent_of_the_mean_size": 3.3, "mean_absolute_difference_in_changes_between_members_as_percent_of_their_mean_size": 0.0}, "rev-vdW-DF2 against r²SCAN+rVV10": {"on_each_member's_sign": {"agree": 4, "disagree": 0}, "on_each_pair's_order": {"agree": 5, "disagree": 0, "too_close_to_tell": 1}, "mean_difference": 0.27, "mean_absolute_difference_as_percent_of_the_mean_size": 11.2, "mean_absolute_difference_in_changes_between_members_as_percent_of_their_mean_size": 3.5}, "ωB97M-V against r²SCAN+rVV10": {"on_each_member's_sign": {"agree": 4, "disagree": 0}, "on_each_pair's_order": {"agree": 5, "disagree": 0, "too_close_to_tell": 1}, "mean_difference": 0.105, "mean_absolute_difference_as_percent_of_the_mean_size": 4.4, "mean_absolute_difference_in_changes_between_members_as_percent_of_their_mean_size": 2.4}, "RPBE against r²SCAN+rVV10": {"on_each_member's_sign": {"agree": 4, "disagree": 0}, "on_each_pair's_order": {"agree": 5, "disagree": 0, "too_close_to_tell": 1}, "mean_difference": 1.02, "mean_absolute_difference_as_percent_of_the_mean_size": 42.7, "mean_absolute_difference_in_changes_between_members_as_percent_of_their_mean_size": 14.1}}}, {"quantity": "the reaction energy, in eV", "methods_and_checks": ["A model of a step in thermal atomic layer etching. Materials and reagents are varied systematically, so this pair needn't be a known or workable etch. A star marks what is bound to the surface. Each gas is the one written molecule, though some would condense or form dimers, as those of Al and Ga do strongly. Plane-wave PAW DFT on slabs in the DFT code, with no zero-point terms. A learned potential proposed the structures, r²SCAN+rVV10 converged them, and any other method is a single point on those. This sort missed our check against the temperatures at which chlorosilanes begin to exchange Cl for F on fluoride powders, which tests only an order. Over 14 cases, the path's highest point over the free reagent in r²SCAN+rVV10 put 16 of 22 like pairs (73%) in the measured order, where the mark was 75% and chance gives 50%. No other reagent or sort of surface was tested. Si(CH₃)₄, which doesn't react, lay above SiCl₄ on 5 of the 5 fluorides that have both values, where the mark was 5 of 6. No single step's measured barrier was found. RPBE has no dispersion term, so can put a state that dispersion binds, as it does a large adsorbed molecule, far too high. The methods' agreement is therefore also counted without it. A search with twice the effort and another seed led DFT to a highest saddle or a product over 0.1 eV lower in 8 of 28 repeated cases (by up to 1.19 eV), and to another sort of outcome in 3. On bare oxides alone, it found a lower one in 4 of 7. "], "members": [{"member": "amorphous AlF₃", "note": "F* + AlH(CH₃)₂ → H* + AlF(CH₃)₂. Its own record lists a doubt.", "r²SCAN+rVV10": -0.14, "HSE06-D3(BJ)": -0.17, "rev-vdW-DF2": -0.22, "RPBE": -0.24, "ωB97M-V": -0.18}, {"member": "α-AlF₃(01-12) at its fivefold site", "note": "F* + AlH(CH₃)₂ → H* + AlF(CH₃)₂. Its own record lists a doubt.", "r²SCAN+rVV10": 0.42, "HSE06-D3(BJ)": 0.32, "rev-vdW-DF2": 0.25, "RPBE": 0.07, "ωB97M-V": 0.41}, {"member": "α-AlF₃(01-12) at its sixfold site", "note": "F* + AlH(CH₃)₂ → H* + AlF(CH₃)₂. Its own record lists a doubt.", "r²SCAN+rVV10": 0.02, "HSE06-D3(BJ)": -0.02, "rev-vdW-DF2": -0.08, "RPBE": -0.11, "ωB97M-V": -0.01}, {"member": "α-AlF₃(01-12) with one added AlF₃ unit", "note": "F* + AlH(CH₃)₂ → H* + AlF(CH₃)₂. Its own record lists a doubt.", "r²SCAN+rVV10": -0.2, "HSE06-D3(BJ)": -0.22, "rev-vdW-DF2": -0.28, "RPBE": -0.29, "ωB97M-V": -0.24}], "agreement": {"margin": 0.03, "all methods but RPBE": {"on_each_member's_sign": {"agree": 3, "disagree": 0, "too_close_to_tell": 1}, "on_each_pair's_order": {"agree": 6, "disagree": 0}}, "all methods": {"on_each_member's_sign": {"agree": 3, "disagree": 0, "too_close_to_tell": 1}, "on_each_pair's_order": {"agree": 6, "disagree": 0}}, "HSE06-D3(BJ) against r²SCAN+rVV10": {"on_each_member's_sign": {"agree": 3, "disagree": 0, "too_close_to_tell": 1}, "on_each_pair's_order": {"agree": 6, "disagree": 0}, "mean_difference": -0.0475, "mean_absolute_difference_as_percent_of_the_mean_size": 24.4, "mean_absolute_difference_in_changes_between_members_as_percent_of_their_mean_size": 12.4}, "rev-vdW-DF2 against r²SCAN+rVV10": {"on_each_member's_sign": {"agree": 3, "disagree": 0, "too_close_to_tell": 1}, "on_each_pair's_order": {"agree": 6, "disagree": 0}, "mean_difference": -0.107, "mean_absolute_difference_as_percent_of_the_mean_size": 55.1, "mean_absolute_difference_in_changes_between_members_as_percent_of_their_mean_size": 14.4}, "ωB97M-V against r²SCAN+rVV10": {"on_each_member's_sign": {"agree": 3, "disagree": 0, "too_close_to_tell": 1}, "on_each_pair's_order": {"agree": 6, "disagree": 0}, "mean_difference": -0.03, "mean_absolute_difference_as_percent_of_the_mean_size": 15.4, "mean_absolute_difference_in_changes_between_members_as_percent_of_their_mean_size": 5.0}, "RPBE against r²SCAN+rVV10": {"on_each_member's_sign": {"agree": 3, "disagree": 0, "too_close_to_tell": 1}, "on_each_pair's_order": {"agree": 6, "disagree": 0}, "mean_difference": -0.167, "mean_absolute_difference_as_percent_of_the_mean_size": 85.9, "mean_absolute_difference_in_changes_between_members_as_percent_of_their_mean_size": 40.1}}}]}